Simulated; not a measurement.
{"formula": "In3GaO6", "space_group": "R-3", "property": "point defect", "of": {"defect": "interstitial In"}, "method": {"name": "DD-RSH-CAM supercell at one k-point, with the atoms held where r²SCAN left them after a search in PBEsol, and corrected for its size", "program": "VASP 6.6.1, with our DFT code for the band gap and the permittivities, and pydefect 0.10.1 for the correction", "known_error": "This sort of defect wasn't checked systematically, but donors' levels deeper than 0.1 eV were 0.4 eV from measured ones on average, and anion vacancies' 0.2 eV."}, "notes": ["Charges from +3 to +1 were calculated, in a supercell of 80 atoms whose images lie 10.6 Å apart. There, at one mean-value k-point, away from Γ, VASP relaxed eight defect structures with PBEsol, and then, with r²SCAN, the best at each charge that the defect held. A relaxation stops, often at its first step in the second functional, once it is predicted to gain under 4 meV more in the first or 8 meV in the second, and that gain is counted. One that runs out of steps may have up to 50 meV left. The size correction (after Kumagai and Oba) uses a static permittivity of 10.4 to 11.8 by axis.", "Only its likeliest places were calculated, so a lower one may have been missed.", "The remaining notes are on the crystal's structure and ground state.", "The gap of an oxide of Zn, Cd, In or tetravalent Sn in r²SCAN is often half the real one."], "caution": "Some of these results are doubtful; see the notes after them.", "structure": {"cell": {"a": 8.94, "c": 10.578}, "sites": [["In", "18f", 0.0426, 0.2667, 0.2067], ["Ga", "3a", 0, 0, 0], ["Ga", "3b", 0, 0, 0.5], ["O", "18f", 0.0241, 0.2036, 0.4026], ["O", "18f", 0.0268, 0.185, 0.883]], "relaxed_in": "r²SCAN", "starting_structure": "a calculated one from the Alexandria database"}, "values": {"stable_charges": null, "transition_levels": null}, "ground_state": {"method": "r²SCAN", "program": "our DFT code", "energy_above_hull_meV_per_atom": 20, "magnetic_order": "none"}, "notes_on_the_results": {"notes": ["VASP then ran DD-RSH-CAM on three of the defect's structures and on the perfect cell, with the atoms held. Those are the states that were stable in r²SCAN or might become so, and the hybrid hasn't tested any other charge. The valence-band top is the perfect cell's highest level, moved by r²SCAN's step from its k-point to the true top, and the gap of 4.1 eV is DD-RSH-CAM's by our DFT code. DD-RSH-CAM's share of exact exchange falls from 100% at short range to 24% at long range, which is the inverse of the crystal's electronic permittivity, and is half way between at 0.3 Å.", "Its levels in DD-RSH-CAM aren't settled, since at a charge of +2 a carrier has a wide orbital, which in so small a cell gains up to 0.4 eV too much by exchange with itself.", "Counting from the valence-band top, the study from r²SCAN's energies, in HSE06's gap of 3.0 eV, has (+3/+2) shallow, about 0.21 eV from the conduction-band bottom by a hydrogen-like model; (+2/+1) shallow, about 0.092 eV from the conduction-band bottom by a hydrogen-like model; (+1/0) shallow, about 0.023 eV from the conduction-band bottom by a hydrogen-like model.", "These further numbers aren't settled. By DD-RSH-CAM's own states, at +3, +2 and +1, (+3/+2) lies 0.46 eV below the conduction-band bottom. The energy of so spread an electron depends on the cell. At its one k-point, the perfect crystal's lowest empty level lies 0.93 eV above the conduction-band bottom, and the electron gains up to 0.42 eV by exchange with itself."]}, "run_times": {"this_property": ["Our DFT code, r²SCAN DFPT permittivity and Born charges with their ground state (20 atoms, 54 k-points, further k-points of its own for the field's response): 44 s on 16 vCPUs (AMD EPYC).", "Our DFT code, RPA@r²SCAN dielectric matrix at one q-point with its ground state (20 atoms, 4 k-points, 1,018 empty bands, 150 eV screening cutoff): 20 s on 16 vCPUs (AMD EPYC).", "Our DFT code, DD-RSH-CAM single point (20 atoms, 54 k-points): 71 s on 16 vCPUs (AMD EPYC).", "Our DFT code, DD-RSH-CAM's screened stand-in single point with band energies (20 atoms, 54 k-points, bands at 2 k-points): 1.7 min on 16 vCPUs (AMD EPYC).", "Our DFT code, r²SCAN single point (20 atoms, 54 k-points): 14 s on 4 vCPUs (Intel Xeon).", "Our DFT code, HSE06 single point with band energies (20 atoms, 54 k-points, bands at 2 k-points): 84 s on 16 vCPUs (AMD EPYC).", "Our DFT code, r²SCAN single point with band energies (20 atoms, 81 k-points, bands at 4 k-points): 14 s on 4 vCPUs (AMD EPYC).", "Our DFT code, r²SCAN DFPT Γ-point phonons, permittivity and Born charges with their ground state (20 atoms, 54 k-points, further k-points of its own for the field's response): 79 s on 16 vCPUs (AMD EPYC).", "pydefect, finite-size charge corrections, 14 runs: 2 to 3 s each on 4 vCPUs, summing to 31 s.", "Its runs, timed or not, include those on the perfect crystal, and the semilocal search for the defect's structures."]}}